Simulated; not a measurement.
{"formula": "ZrNi", "space_group": "Cmcm", "property": "relaxed structure and ground state", "method": {"name": "r²SCANh", "program": "dft", "in_general": "The crystal is relaxed with density functional theory in a plane-wave PAW code, using r²SCANh, a hybrid of r²SCAN with a tenth of exact exchange, with spin. DFT starts from a learned potential's guess (PET-MAD or PET-OMat) where that lies near the starting structure, and from the starting structure too where the guess goes far. A few collinear magnetic orders are tried wherever a moment survives, and the relaxation keeps the starting symmetry unless such an order lowers it. All this is at 0 K, for perfectly ordered crystals, without zero-point energy, spin–orbit coupling, a Hubbard U or long-range dispersion forces. Here r²SCAN relaxes each crystal first and searches its magnetic orders. r²SCANh then relaxes it again on a coarser k-mesh, and its energy is corrected to the usual mesh by the change that r²SCAN shows between the two. That leaves an error of about 2 meV per atom in an insulator, and up to 20 in a metal. Where both functionals give a crystal no moments and a gap of over 0.15 eV, and r²SCAN shows that the coarser mesh displaces its structure, that is corrected in the same way.", "caveats": ["Elemental Ni's magnetic order and energy are in doubt, since its d orbitals have several states. In our tests in HSE06, a ferromagnet of lower symmetry lay 0.05 eV per atom below the cubic one that was compared."]}, "notes": ["r²SCANh began from r²SCAN's result, and ran on a coarser k-mesh. Its energy is corrected to the usual mesh by the change that r²SCAN shows between the two, which in a metal leaves it uncertain by 5 to 20 meV per atom.", "Elemental Ni's magnetic order and energy are in doubt, since its d orbitals have several states. In our tests in HSE06, a ferromagnet of lower symmetry lay 0.05 eV per atom below the cubic one that was compared."], "values": {"volume_Å3_per_atom": 16.44, "density_g_per_cm3": 7.57, "formation_energy_eV_per_atom": -0.455, "band_gap_eV": 0.0, "magnetic_order": "none"}, "structure": {"cell": {"a": 3.233, "b": 10.047, "c": 4.049}, "sites": [["Zr", "4c", 0, 0.1375, 0.25], ["Ni", "4c", 0, 0.4168, 0.25]], "relaxed_in": "r²SCANh", "starting_structure": "a measured one from the Crystallography Open Database", "before_relaxation": {"space_group": "Cmcm", "cell": {"a": 3.268, "b": 9.937, "c": 4.101}, "sites": [["Zr", "4c", 0, 0.1391, 0.25], ["Ni", "4c", 0, 0.4183, 0.25]]}}, "measured": ["Measured at an unlisted temperature: a = 3.268 Å, b = 9.937 Å and c = 4.101 Å (Kirkpatrick et al., Acta Crystallographica 15, 252, 1962; COD 2310219). The relaxed volume is 1.2% smaller. In the measured cell, the relaxed fractional coordinates put every atom within 0.02 Å of its measured place."], "notes_on_the_results": {"notes": ["Relaxed ZrNi: space group Cmcm, 4 atoms in the primitive cell, 16.44 Å³ per atom, 7.57 g/cm³", "Neighbours: Zr has 7 Ni (4 at 2.65, 2 at 2.74 and 1 at 2.81 Å) and 8 Zr (2 at 3.23, 2 at 3.42 and 4 at 3.44 Å). Ni has 2 Ni at 2.63 Å and 7 Zr (4 at 2.65, 2 at 2.74 and 1 at 2.81 Å).", "Formation energy: −0.455 eV per atom, from ω-Zr (space group P6/mmm; r²SCANh puts this form 13 meV per atom lower than hcp Zr) and ferromagnetic fcc Ni (space group Fm-3m).", "Magnetism: no moments. No lower state with moments came from a search in r²SCAN, or from a start with high spins in r²SCANh.", "r²SCAN had relaxed the crystal to 16.54 Å³ per atom.", "Band gap (r²SCANh): none, so it is a metal."]}, "run_times": {"this_calculation": ["r²SCAN single point, 12 runs: from 4 s (4 atoms, 144 k-points, spin-polarised) to 25 s (4 atoms, 480 k-points, spin-polarised, light settings) on 4 vCPUs, summing to 2.5 min.", "r²SCAN relaxation, 2 runs (4 atoms, 6 steps): 12 s (576 k-points) and 56 s (3,300 k-points) on 4 vCPUs (Intel Xeon).", "r²SCANh single point, 3 runs (4 atoms, 384 k-points): from 80 s to 3.8 min (spin-polarised) on 16 vCPUs (Intel Xeon), summing to 8.9 min.", "r²SCANh relaxation (4 atoms, 384 k-points, 5 steps): 6.2 min on 16 vCPUs (Intel Xeon).", "Together these used 4.3 vCPU-hours."]}}